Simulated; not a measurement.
{"formula": "Fr2NaAlSb2", "space_group": "Ibam", "property": "electric field gradients and quadrupole couplings", "method": {"name": "r²SCAN+rVV10", "program": "dft", "known_error": "In our tests on 74 crystals, 83 quadrupole couplings of various elements lay typically 10% from the measured ones, and within 25% four times in five, though small ones can be far off."}, "notes": ["The gradients are for atoms at rest. Vzz is the tensor's principal value of largest size. A coupling is the size of eQVzz/h, for the isotope's tabulated quadrupole moment Q (Stone, IAEA, INDC(NDS)-0833, 2021).", "Spin–orbit coupling is left out, which can move the gradients at and beside Sb. In our tests it moved some heavy elements' by next to nothing, and Bi's in Bi₂Se₃ by over half.", "We haven't compared a gradient at Fr with measurement, so the known error doesn't cover it.", "The remaining notes are on the crystal's structure and ground state.", "Nearly all the compounds of Fr from which the hull is built are copies of like elements' compounds, so a missing competing phase is likelier than usual.", "The gap in r²SCAN+rVV10 is typically 20 to 30% too narrow, by our tests.", "With spin–orbit coupling a gap in r²SCAN+rVV10 is usually too narrow, so it needn't be nearer the real one than the gap without."], "values": {"sites": {"Fr": {"Vzz_1e21_V_per_m2": -8.63, "asymmetry": 0.06}, "Na": {"Vzz_1e21_V_per_m2": 0.98, "asymmetry": 0.16, "isotope": "23Na", "quadrupole_coupling_size_MHz": 2.46, "highest_NQR_line_MHz": 1.23}, "Al": {"Vzz_1e21_V_per_m2": 0.1, "asymmetry": 0.31, "isotope": "27Al", "quadrupole_coupling_size_MHz": 0.356, "highest_NQR_line_MHz": 0.105}, "Sb": {"Vzz_1e21_V_per_m2": -13.6, "asymmetry": 0.35, "Vzz_axis": "at 89° to its shortest bond (to Al)", "isotope": "121Sb", "quadrupole_coupling_size_MHz": 178, "highest_NQR_line_MHz": 52.3}}}, "structure": {"cell": {"a": 7.324, "b": 17.28, "c": 7.105}, "sites": [["Fr", "8j", 0.2259, 0.1744, 0], ["Na", "4a", 0, 0, 0.25], ["Al", "4b", 0.5, 0, 0.25], ["Sb", "8j", 0.2039, 0.4143, 0]], "relaxed_in": "r²SCAN+rVV10", "starting_structure": "a guess, made by putting other elements into another crystal's structure, with its cell estimated from like compounds, by learned potentials and a fit to DFT's volumes"}, "ground_state": {"method": "r²SCAN+rVV10", "program": "dft", "energy_above_hull_meV_per_atom": 0, "magnetic_order": "none"}, "notes_on_the_results": {"notes": ["By Löwdin's projections, Sb's p orbital along the axis of Vzz holds 1.62 electrons, and the two across it 1.33 each on average. These counts move charge from anions to cations, so they compare only between sites with like neighbours, and to about 0.03 electron. In our tests such counts followed large changes of a gradient, but not always those of about 10%."]}, "run_times": {"this_property": ["r²SCAN+rVV10 single point with electric field gradients (12 atoms, 96 k-points): 25 s on 4 vCPUs (AMD EPYC).", "r²SCAN+rVV10 single point (12 atoms, 96 k-points): 31 s on 4 vCPUs (AMD EPYC).", "Together these used 3.7 vCPU-minutes."]}}